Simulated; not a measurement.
{"formula": "Ba3SiO5", "space_group": "I4/mcm", "property": "refractive index and optical absorption", "method": {"name": "r²SCAN by independent particles, moved to HSE06's gap, without excitons, local fields, phonons or spin–orbit coupling", "program": "dft", "known_error": "In our tests on 54 crystals with direct gaps over 1.2 eV, it missed the refractive index measured below the gap by 3% on average, while Abbe numbers were about a quarter too high, and absorption near the edge was often only half the measured."}, "notes": ["Coordinates of k are in the reciprocal axes of the conventional cell.", "The remaining notes are on the crystal's structure and ground state.", "The gap in r²SCAN is typically 20 to 30% too narrow, by our tests."], "structure": {"cell": {"a": 7.299, "c": 11.274}, "sites": [["Ba", "4a", 0, 0, 0.25], ["Ba", "8h", 0.1825, 0.6825, 0], ["Si", "4b", 0, 0.5, 0.25], ["O", "4c", 0, 0, 0], ["O", "16l", 0.1272, 0.6272, 0.3373]], "relaxed_in": "r²SCAN", "starting_structure": "a measured one from the Crystallography Open Database"}, "values": {"refractive_index_at_long_wavelengths": 1.84, "electronic_permittivity": 3.4, "refractive_index_at_589_nm": 1.87, "refractive_index_at_589_nm_by_polarisation": {"across c": 1.87, "along c": 1.86}, "birefringence_at_long_wavelengths": 0.009, "birefringence_at_589_nm": 0.01, "abbe_number": 47, "onset_of_direct_absorption_at_1_per_μm_eV": 5.56, "onset_above_band_gap_eV": 0.55, "onset_of_direct_absorption_at_10_per_μm_eV": 6.5, "direct_absorption_at_589_nm_per_μm": 0, "efficiency_of_an_ideal_solar_cell_0.5_μm_thick_by_direct_absorption_percent": 0.0}, "ground_state": {"method": "r²SCAN", "program": "dft", "energy_above_hull_meV_per_atom": 0, "magnetic_order": "none"}, "notes_on_the_results": {"notes": ["Every transition is moved up by 1.00 eV, which makes the least direct gap 5.04 eV, as in HSE06. The band gap in HSE06 is 5.01 eV, and without phonons nothing is absorbed between the two.", "The transition across r²SCAN's least direct gap, at the zone-boundary point k = (0, 0, 1), is forbidden or nearly so: its Kane energy 2|p|²/m is under 0.01 eV. The first transition at that point whose mean Kane energy is 1 eV or more lies 2.81 eV higher.", "Direct absorption that is under 1 per μm, but can still matter in a thick piece, begins at the least direct gap of 5.04 eV.", "Some polarisation reaches 1 per μm at 5.44 eV, and at 5.58 eV all of them do, a spread of 0.14 eV. By axis, it is first reached at 5.58 eV across c and 5.44 eV along c.", "Up to 12 eV, the mean ε₂, smoothed, has peaks of 5.0 at 8.5 eV and 4.7 at 9.6 eV.", "The onsets share the error of HSE06's gap. In our tests on crystals other than halides to which it gave 4 to 6 eV, HSE06 missed 14 measured band gaps by 0.4 eV on average, nearly always too narrow, and 28 edges of absorption by as much, either way."]}, "run_times": {"this_property": ["HSE06 single point with band energies (18 atoms, 16 k-points, bands at 1 k-point): 29 s on 16 vCPUs (Intel Xeon).", "r²SCAN single point with independent-particle optics, 2 runs (18 atoms, 75 k-points): 20 s (1 k-point for the optics, 64 empty bands) and 18 min (91 empty bands) on 4 vCPUs (Intel Xeon).", "Together these used 80 vCPU-minutes."]}}